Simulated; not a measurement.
{"formula": "Sc5Rh2Al4", "space_group": "Pbam", "property": "electric field gradients and quadrupole couplings", "method": {"name": "r²SCAN", "program": "dft", "known_error": "In our tests on 74 crystals, 83 quadrupole couplings of various elements lay typically 10% from the measured ones, and within 25% four times in five, though small ones can be far off."}, "notes": ["The gradients are for atoms at rest. Vzz is the tensor's principal value of largest size. A coupling is the size of eQVzz/h, for the isotope's tabulated quadrupole moment Q (Stone, IAEA, INDC(NDS)-0833, 2021). A site's number counts its element's sites in the structure's order."], "caution": "Some of these results are doubtful; see the notes after them.", "values": {"sites": {"Sc1": {"Vzz_1e21_V_per_m2": 1.19, "asymmetry": 0.21, "isotope": "45Sc", "quadrupole_coupling_size_MHz": 6.35, "highest_NQR_line_MHz": 1.36}, "Sc2": {"Vzz_1e21_V_per_m2": 1.74, "asymmetry": 0.62, "isotope": "45Sc", "quadrupole_coupling_size_MHz": 9.27, "highest_NQR_line_MHz": 1.91}, "Sc3": {"Vzz_1e21_V_per_m2": 4.27, "asymmetry": 0.01, "isotope": "45Sc", "quadrupole_coupling_size_MHz": 22.7, "highest_NQR_line_MHz": 4.86}, "Rh": {"Vzz_1e21_V_per_m2": 11.0, "asymmetry": 0.92}, "Al1": {"Vzz_1e21_V_per_m2": -1.88, "asymmetry": 0.69, "Vzz_axis": "towards a neighbouring Rh", "isotope": "27Al", "quadrupole_coupling_size_MHz": 6.66, "highest_NQR_line_MHz": 1.85}, "Al2": {"Vzz_1e21_V_per_m2": -2.17, "asymmetry": 0.48, "Vzz_axis": "towards a neighbouring Rh", "isotope": "27Al", "quadrupole_coupling_size_MHz": 7.7, "highest_NQR_line_MHz": 2.22}}}, "structure": {"cell": {"a": 7.426, "b": 16.953, "c": 3.243}, "sites": [["Sc", "2a", 0, 0, 0], ["Sc", "4g", 0.1229, 0.42, 0], ["Sc", "4g", 0.2432, 0.2206, 0], ["Rh", "4h", 0.025, 0.3065, 0.5], ["Al", "4h", 0.07, 0.8502, 0.5], ["Al", "4h", 0.2103, 0.572, 0.5]], "relaxed_in": "r²SCAN", "starting_structure": "a guess, made by putting other elements into another crystal's structure, and relaxing or resizing it with learned potentials"}, "ground_state": {"method": "r²SCAN", "program": "dft", "energy_above_hull_meV_per_atom": 31, "magnetic_order": "none"}, "notes_on_the_results": {"notes": ["By Löwdin's projections, Al1's p orbital along the axis of Vzz holds 0.95 electrons, and the two across it 0.80 each on average; Al2's p orbital along the axis of Vzz holds 0.95 electrons, and the two across it 0.81 each on average. These counts move charge from anions to cations, so they compare only between sites with like neighbours, and to about 0.03 electron. In our tests an imbalance of under 0.2 electron followed the gradient poorly.", "At Sc1, Sc2, Sc3 and Rh, a coarser mesh of k-points may change the gradient by up to a quarter, or by 0.04 × 10²¹ V/m² where it is small.", "Where the asymmetry is near 1, Vzz's sign and axis say little."]}, "run_times": {"this_property": ["r²SCAN single point with electric field gradients, 2 runs (22 atoms): 16 s (220 k-points) and 23 s (462 k-points) on 16 vCPUs (AMD EPYC).", "r²SCAN single point (22 atoms, 220 k-points): 27 s on 16 vCPUs (AMD EPYC).", "Together these used 18 vCPU-minutes."]}}